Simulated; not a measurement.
{"film": "amorphous In–Zn oxide (In:Zn = 1:1)", "defect": "one added H", "method": "Plane-wave PAW DFT in VASP 6.6.1, with the potentials In_d, Ga_d_GW, Zn, O and H, at 450 eV, in a periodic amorphous cell of about 72 metal atoms, made self-consistent at the one k-point (¼, ¼, ¼). Each run begins with a rough one in PBEsol, which in a charged cell gives a BRMIX warning, as it starts from neutral atoms. Every run is a single point at a structure that r²SCAN relaxed in our DFT code, in a cell that a learned potential had quenched. A defect's structure is a minimum from a search about one site. It needn't be the lowest there, nor its charge the stable one. The cell has one defect for about 100 O, and a uniform background cancels any charge. Its O are matched to the perfect film's by the least movement, which also names any vacant site, and a distance from the defect is from the nearest of that site and its H. r²SCAN and LAK are meta-GGAs, and HSE06 is a screened hybrid. A quadrupole coupling, as NMR sees it, is C_Q = eQV_zz/h, where V_zz is the largest principal value in size of the electric field gradient at the nucleus, with the atoms at rest and no spin. η is that tensor's asymmetry, from 0 to 1, and near 1 the sign of C_Q means little. Q is 2.85783 for ²H, −25.58 for ¹⁷O, 772 for ¹¹⁵In, 107 for ⁷¹Ga and 122 for ⁶⁷Zn, in mb (Pyykkö, Mol. Phys. 116, 1328, 2018), the last good to 8%. The cores are frozen, so their polarisation is left out. The atoms described are any H, any hydroxyl's O, the nearest metal to any H on metal and, where electrons are trapped, the nearby metal or pair of metals whose spheres gain most s electrons in r²SCAN. Beside an H, those must also match the metals that hold the electrons in our DFT code. If that leaves no O or no metal, the most changed one is added, which is that within 4 Å whose 1s level the defect moves most, up or down. In, Ga and Zn count as bonded to O within 2.65, 2.35 and 2.5 Å, and to H within 2.45, 2.2 and 2.25, and H to O within 1.3.", "film's_making": "The film is modelled by 7 cubic, periodic and stoichiometric cells of 162 atoms, with no surface and no hydrogen of their own. A learned potential cooled each from a melt, at 10 K/ps from 1,900 to 700 K, at no pressure. 5 more of this film's cells were dropped for beginning to crystallise. r²SCAN relaxed the cells to zero pressure, though a cube keeps a shear stress of about 1 GPa, and aged them: it put a vacancy (neutral, and +2) or a proton at each O, or a hydride beside each metal atom, relaxed, undid that and relaxed again, and kept any form that was over 0.04 eV lower with no O–O or metal–metal bond. A wider search can still find lower ones. A sputtered or ALD film isn't made so, and its structure may differ.", "known_errors": "Against PySCF's r²SCAN with all electrons in 11 small molecules, the gradients at In, Ga and Zn were on average 10 to 12% too small with the usual potentials, and 2 to 4% with semicore ones, which free the next s and p shells. With either they were about 4% too small at O, and 3% too large at H. In four cells of amorphous InGaZnO₄, semicore potentials raised In's by 10%, Ga's by 9% and Zn's by 4%. No value here is corrected for that. In five defects' cells with the usual potentials, a cutoff of 600 eV or four k-points moved an element's in r²SCAN by under 1% on average. No larger cell was tried, and no second code has repeated a film.", "lab_check": "Against seven measured couplings of Zn, Ga and O in crystalline oxides and hydroxides, r²SCAN's median miss was 20%, which misses our bar of 15%, LAK's 20% and HSE06's 18%. r²SCAN's were 20 to 26% too small at three Ga, 43% at the one Zn, and up to 17% too large at three O. With semicore potentials, which we tried afterwards, its median miss was 18%. We found none at In or H, or in a film.", "series": "Quadrupole couplings: added H atoms in amorphous In–Zn oxide (In:Zn = 1:1)", "cell": {"name": "cell 6, site 82", "atoms_with_no_defect": "In36 Zn36 O90", "side_Å": 12.78, "film's_density_g/cm³": 6.32}, "charge": "+1", "hydrogen_is": "a hydroxyl", "atoms_within_4_Å_of_the_defect_or_described_below,_by_their_numbers_in_this_cell,_xyz_in_Å": "H 162: 0.00 0.00 0.00; O 161: -0.29 -0.17 -0.95; O 113: 0.41 0.55 1.37; In 2: 1.42 -0.58 -2.04; Zn 36: 1.86 1.58 0.75; In 4: -1.21 1.84 1.38; In 1: -2.25 -1.31 -0.57; O 144: -2.76 0.40 0.72; O 82: -1.11 -2.63 0.59; O 111: -1.39 2.58 -0.64; O 136: 2.89 -1.26 -0.47; In 6: -1.40 1.39 -2.52; O 115: 1.52 3.00 -0.44; In 15: 0.36 -0.11 3.41; O 123: -2.64 -0.31 -2.45; In 28: -0.08 -3.54 -1.03; O 129: -0.13 -0.07 -3.68; O 145: 1.37 -2.62 -2.30; O 83: -1.62 -0.89 3.36; O 93: 0.98 -2.21 3.13; O 101: -1.74 -2.87 -2.15", "about_this_form": ["A wider search in r²SCAN has since found a lower form at this site and charge."], "nuclei": [{"nucleus": "²H of atom 162", "is": "a hydroxyl's H", "neighbours_(and_how_many_O_each_metal_has)": "nearest O at 1.010 and 1.53 Å; its O has In at 2.07 Å (5 O), In at 2.30 Å (6 O), In at 2.47 Å (6 O)", "C_Q_MHz": {"r²SCAN": 0.165, "LAK": 0.161, "HSE06": 0.165}, "η": {"r²SCAN": 0.1, "LAK": 0.11, "HSE06": 0.1}}, {"nucleus": "¹⁷O of atom 161", "is": "a hydroxyl's O", "neighbours_(and_how_many_O_each_metal_has)": "In at 2.07 Å (5 O), In at 2.30 Å (6 O), In at 2.47 Å (6 O); H at 1.010 Å", "from_the_defect_Å": 1.01, "in_the_perfect_film": "In at 2.03 Å (4 O), In at 2.23 Å (5 O), In at 2.30 Å (6 O), In at 2.32 Å (6 O)", "moved_from_there_Å": 0.37, "in_the_perfect_film_in_r²SCAN": {"C_Q_MHz": -4.52, "η": 0.43}, "C_Q_MHz": {"r²SCAN": 4.21, "LAK": 4.12, "HSE06": 4.37}, "η": {"r²SCAN": 0.56, "LAK": 0.68, "HSE06": 0.53}}, {"nucleus": "¹¹⁵In of atom 6", "is": "the most changed metal within 4 Å", "neighbours": "O at 2.09, 2.11, 2.22, 2.25, 2.27 and 2.47 Å; nearest metal Zn at 3.12 Å", "from_the_defect_Å": 3.2, "in_the_perfect_film": "O at 2.13, 2.14, 2.14, 2.18, 2.27 and 2.32 Å; nearest metal Zn at 3.03 Å", "moved_from_there_Å": 0.25, "in_the_perfect_film_in_r²SCAN": {"C_Q_MHz": 213, "η": 0.42}, "C_Q_MHz": {"r²SCAN": 299, "LAK": 296, "HSE06": 317}, "η": {"r²SCAN": 0.86, "LAK": 0.87, "HSE06": 0.86}}], "other_atoms_within_4_Å": {"columns": "the atom (and its neighbours), its distance from the defect in Å, C_Q in MHz in the perfect film in r²SCAN, the same here in r²SCAN, LAK and HSE06, and η here in r²SCAN", "rows": ["O 113 (In2Zn) 1.53 4.01 2.86 2.68 2.99 0.10", "In 2 (5 O, was 4 O) 2.55 -319 222 220 231 0.78", "Zn 36 (3 O, was 4 O) 2.56 34.7 57.0 58.0 57.5 0.14", "In 4 (5 O) 2.60 -326 -350 -347 -374 0.86", "In 1 (6 O) 2.66 -163 -157 -156 -166 0.40", "O 144 (In3Zn) 2.88 -1.86 -2.75 -2.63 -2.90 0.11", "O 82 (In3) 2.91 5.37 5.51 4.99 5.90 0.34", "O 111 (In4) 3.00 -2.13 1.49 1.34 1.61 0.73", "O 136 (In2Zn) 3.18 4.96 5.15 4.75 5.44 0.35", "O 115 (InZn3) 3.39 -3.02 -2.32 -2.24 -2.43 0.96", "In 15 (6 O) 3.43 -63 139 137 147 0.61", "O 123 (In2Zn2) 3.61 2.31 2.85 2.75 2.96 0.86", "In 28 (5 O) 3.68 284 285 281 302 0.31", "O 129 (In2Zn2, was InZn2) 3.69 1.95 -2.27 -2.15 -2.34 0.70", "O 145 (In4) 3.75 2.31 2.51 2.25 2.72 0.48", "O 83 (In2Zn2) 3.84 2.05 2.12 1.99 2.26 0.58", "O 93 (In3Zn2) 3.95 1.24 1.19 0.98 1.29 0.22", "O 101 (In3Zn) 3.99 2.34 2.31 2.15 2.38 0.57"]}, "run_times": ["r²SCAN ground state, with core levels and field gradients, in VASP, 2 runs (162 to 163 atoms): 517 to 600 s each on 16 vCPUs (Intel Xeon).", "LAK ground state, with core levels and field gradients, in VASP (163 atoms): 913 s on 16 vCPUs (AMD EPYC).", "HSE06 ground state, with core levels and field gradients, in VASP (163 atoms): 1,856 s on 16 vCPUs (Intel Xeon)."]}